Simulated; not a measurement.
{"formula": "EuO", "space_group": "Fm-3m", "property": "relaxed structure and ground state", "method": {"name": "LAK", "program": "VASP 6.6.1", "in_general": "The crystal is relaxed with density functional theory in VASP, a plane-wave PAW code, using LAK, a meta-GGA functional, with spin. DFT starts from a learned potential's guess (PET-MAD or PET-OMat) where that lies near the starting structure, and from the starting structure too where the guess goes far. A few collinear magnetic orders are tried wherever a moment survives, and the relaxation keeps the starting symmetry unless such an order lowers it. All this is at 0 K, for perfectly ordered crystals, without zero-point energy, spin–orbit coupling, a Hubbard U or long-range dispersion forces. VASP gives the energies, forces and stresses, and our own optimiser moves the atoms and the cell, with the stress corrected for the finite cutoff.", "caveats": ["The ground state's runs didn't search the filling of the open d or f shell, so a state of lower energy, perhaps with a gap, may have been missed."]}, "caution": "Some of these results are doubtful; see the notes after them.", "values": {"volume_Å3_per_atom": 16.81, "density_g_per_cm3": 8.3, "formation_energy_eV_per_atom": -2.93, "band_gap_eV": 0.0, "magnetic_order": "ferromagnetic", "net_spin_moment_μB_per_formula_unit": 7.0, "largest_atomic_spin_moment_μB": 6.73}, "structure": {"cell": {"a": 5.123}, "sites": [["Eu", "4a", 0, 0, 0], ["O", "4b", 0.5, 0.5, 0.5]], "relaxed_in": "LAK", "starting_structure": "a measured one from the Crystallography Open Database", "before_relaxation": {"space_group": "Fm-3m", "cell": {"a": 5.144}, "sites": [["Eu", "4a", 0, 0, 0], ["O", "4b", 0.5, 0.5, 0.5]]}}, "measured": ["Measured at an unlisted temperature: a = 5.144 Å (Wyckoff, Crystal Structures, volume 1, 1963; COD 9008633). The relaxed volume is 1.2% smaller."], "notes_on_the_results": {"notes": ["Relaxed EuO: space group Fm-3m, 2 atoms in the primitive cell, 16.81 Å³ per atom, 8.30 g/cm³", "Neighbours: Eu has 6 O at 2.56 Å [EuO₆ octahedron]. O has 6 Eu at 2.56 Å. The shortest Eu–Eu distance is 3.62 Å.", "Formation energy: −2.930 eV per atom, from hcp Eu (space group P6_3/mmc, ferromagnetic in LAK; LAK puts this form 55 meV per atom lower than bcc Eu) and O₂ molecules.", "Magnetism: ferromagnetic, with a net moment of 7.00 μB per formula unit (μ₀M = 2.427 T). The pairs that O bridges at over 140° are Eu–O–Eu at 5.12 Å (180°). The moments within atomic spheres, whose radii are about 0.4 of each atom's shortest bond and so grow with it, are Eu 6.73, O −0.11 μB.", "This is the lowest state found from five collinear starts. On the structure relaxed from parallel spins, rougher runs with fewer k-points give the states these energies in meV per Eu, by the share of Eu–Eu pairs that are opposed: parallel, 0; 1/4 at 3.62 Å and half at 5.12 Å, +28; 2/3 at 3.62 Å and none at 5.12 Å, +54; half at 3.62 Å and all at 5.12 Å, +57. With each relaxed and with the full k-points, the best other state of short period lies 55 meV per Eu higher. An order that turns over less often, as with two layers up and two down, or unevenly, as with one spin in four, lies closer to parallel spins, at +25 meV per Eu with the full k-points, but isn't counted as the best other state. The list leaves out further states, from +61 up.", "Band gap (LAK): none, as the valence and conduction bands overlap, by at least 0.11 eV. The density of states at the Fermi level, averaged over about 0.1 eV, is 0.36 per eV per atom. Its spin polarisation is 92%, in favour of the majority spin. It is on the verge of being a half-metal, and isn't counted as one: the minority spin has a gap of 4.02 eV, with the Fermi level within 0.05 eV of its upper edge. But LAK puts europium's filled 4f states too high, which often closes a gap, and makes what is said of the two spins unreliable. The electrons here nearly fill whole bands, so the real crystal may well be a semiconductor."], "on_the_method": {"caveats": ["The density of states at the Fermi level, averaged over about 0.1 eV, is 0.36 per eV per atom. Its spin polarisation is 92%, in favour of the majority spin. It is on the verge of being a half-metal, and isn't counted as one: the minority spin has a gap of 4.02 eV, with the Fermi level within 0.05 eV of its upper edge. But LAK puts europium's filled 4f states too high, which often closes a gap, and makes what is said of the two spins unreliable."]}}, "run_times": {"this_calculation": ["VASP, LAK single point, 8 runs (spin-polarised, light settings): from 48 s (2 atoms, 5×5×5 k-mesh) to 4.2 min (8 atoms, 128 k-points) on 4 vCPUs, summing to 20 min.", "VASP, LAK single point (8 atoms, 432 k-points, spin-polarised): 12 min on 16 vCPUs (AMD EPYC).", "The learned potential PET-OMat, finite-difference Hessian to precondition DFT's relaxation, 4 runs: from 9 s (2 atoms) to 12 s (8 atoms) on 4 vCPUs (AMD EPYC), summing to 42 s.", "VASP, LAK relaxation, 2 runs (2 atoms, spin-polarised): 5.7 min (11×11×11 k-mesh, 4 steps) and 12 min (15×15×15 k-mesh, 3 steps) on 4 vCPUs (AMD EPYC).", "VASP, LAK relaxation, 2 runs (spin-polarised): 8.9 min (4 atoms, 1,694 k-points, 4 steps) and 11 min (8 atoms, 128 k-points, 3 steps) on 16 vCPUs (AMD EPYC).", "VASP, LAK single point with band energies (2 atoms, 15×15×15 k-mesh, bands at 155 k-points, spin-polarised): 11 min on 4 vCPUs (AMD EPYC).", "Together these used 12 vCPU-hours."]}}